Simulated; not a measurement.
{"formula": "C12H16N6O6", "space_group": "P2_1/c", "property": "refractive index and optical absorption", "method": {"name": "r²SCAN+rVV10 by independent particles, moved to HSE06's gap, without excitons, local fields, phonons or spin–orbit coupling", "program": "dft", "known_error": "In our tests on three crystals of molecules or rare-gas atoms the refractive index was 6 to 9% too high, partly because their relaxed cells are denser than the measured ones."}, "notes": ["Local fields, which are strong in a molecule or a molecular ion, would lower the index most along its bonds, and can halve the birefringence, though they hardly changed a carbonate's.", "The onsets rest on HSE06's gap, which is too narrow in such crystals, and leave out excitons, which lower a real edge and so take back much of that error, or reverse it. In our two tests, that gap lay 0.3 and 0.4 eV above the measured edge of absorption.", "The remaining notes are on the crystal's structure and ground state.", "In a crystal of molecules, the gap in r²SCAN+rVV10 was typically 35 to 45% narrower than by G₀W₀ in our tests."], "values": {"refractive_index_at_long_wavelengths": 1.78, "electronic_permittivity": 3.22, "refractive_index_at_589_nm": 1.87, "refractive_index_at_589_nm_by_polarisation": {"at 14° from c": 1.55, "along b": 1.86, "at 24° from a": 2.2}, "birefringence_at_long_wavelengths": 0.473, "birefringence_at_589_nm": 0.65, "abbe_number": 9.4, "onset_of_direct_absorption_at_1_per_μm_eV": 3.28, "onset_above_band_gap_eV": 0.23, "onset_of_direct_absorption_at_10_per_μm_eV": 3.31, "direct_absorption_at_589_nm_per_μm": 0, "efficiency_of_an_ideal_solar_cell_0.5_μm_thick_by_direct_absorption_percent": 2.3}, "structure": {"cell": {"a": 6.958, "b": 15.284, "c": 6.669, "beta": 99.25}, "sites": [["C", "4e", 0.0531, 0.1784, 0.4112], ["C", "4e", 0.0699, 0.2313, 0.9093], ["C", "4e", 0.1056, 0.0012, 0.9852], ["C", "4e", 0.2768, 0.0533, 0.5104], ["C", "4e", 0.2973, 0.0232, 0.7287], ["C", "4e", 0.3486, 0.2183, 0.5287], ["H", "4e", 0.0421, 0.6844, 0.6456], ["H", "4e", 0.0686, 0.6354, 0.1349], ["H", "4e", 0.1747, 0.5628, 0.5213], ["H", "4e", 0.156, 0.0185, 0.4205], ["H", "4e", 0.1867, 0.0507, 0.0836], ["H", "4e", 0.3582, 0.5434, 0.2409], ["H", "4e", 0.3926, 0.0663, 0.8318], ["H", "4e", 0.4078, 0.0411, 0.4467], ["O", "4e", 0.1071, 0.0231, 0.7793], ["O", "4e", 0.3707, 0.6424, 0.8666], ["O", "4e", 0.3669, 0.7155, 0.3407], ["N", "4e", 0.2317, 0.1464, 0.4863], ["N", "4e", 0.2546, 0.2073, -0.0167], ["N", "4e", 0.451, 0.7148, 0.8883]], "relaxed_in": "r²SCAN+rVV10", "starting_structure": "a measured one from the Crystallography Open Database"}, "ground_state": {"method": "r²SCAN+rVV10", "program": "dft", "energy_above_hull_meV_per_atom": 414, "magnetic_order": "none"}, "notes_on_the_results": {"notes": ["Every transition is moved up by 0.73 eV, which makes the least direct gap 3.05 eV, as in HSE06. That is also its band gap.", "The transition across r²SCAN+rVV10's least direct gap, at Γ, is forbidden or nearly so: its Kane energy 2|p|²/m is under 0.01 eV. The first transition at that point whose mean Kane energy is 1 eV or more lies 0.28 eV higher.", "Some polarisation reaches 1 per μm at 3.26 eV, and at 3.56 eV all of them do, a spread of 0.29 eV. The first polarisation lies at 26° from a and the last along b, 90° apart.", "Up to 10 eV, the mean ε₂, smoothed by 0.1 eV, has 5 peaks, of which the lowest in energy and the most prominent are 5.0 at 3.4 eV, 2.9 at 5.4 eV, 1.3 at 6.9 eV and 1.8 at 8.6 eV.", "The mean indices, the absorption, its onsets and the efficiency are from n and k averaged over the three principal polarisations, whose permittivities are the eigenvalues of the complex tensor. The electronic permittivity is the mean of those eigenvalues in the static limit, and so needn't be the mean index squared.", "Sunlight (AM1.5G) offers 1.6 mA/cm² above the band gap of 3.05 eV, of which a film 500 nm thick on a mirror, with no reflection at its front, absorbs 0.9. With only the radiative loss of a perfect absorber with that gap, a film's efficiency would be 2.3%.", "At photon energies where a polarisation has a negative ε₁ and an ε₂ under 0.05, it reflects light and hardly absorbs it, so its k counts as zero in the absorption, the onsets and the efficiency.", "The remaining notes are on the crystal's structure and ground state.", "Its volume ends 5% smaller than in the measured structure from which it began. The calculation leaves out thermal and zero-point expansion.", "Another structure of this formula, in space group P-1, made of separate C₄H₅ON₃ and C₄H₆O₄ groups, lies 281 meV per atom below the crystal."]}, "run_times": {"this_property": ["HSE06 single point with band energies (80 atoms, 16 k-points, bands at 4 k-points): 83 s on 32 vCPUs (Intel Xeon).", "r²SCAN+rVV10 single point with independent-particle optics (80 atoms, 24 k-points, 309 bands, k·p interpolation between the k-points): 48 s on 16 vCPUs (AMD EPYC).", "r²SCAN+rVV10 single point with independent-particle optics (80 atoms, 24 k-points, 1 k-point for the optics, 101 empty bands): 27 s on 16 vCPUs (AMD EPYC).", "Together these used 64 vCPU-minutes."]}}